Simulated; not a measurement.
{"formula": "Fe2TeO6", "space_group": "P4_2/mnm", "property": "surface energy and band edges", "of": {"face": "(1 1 0)", "termination": "3 O, with Fe4Te2O6 at 1.28 Å beneath it as cut"}, "method": {"name": "r²SCAN+U (U = 2.5 eV on Fe) on a slab", "program": "dft", "known_error": "Magnets with a gap are untested, and on ten faces of other crystals ionisation energies were on average 0.8 eV too low in r²SCAN and 0.4 eV off in HSE06, and up to 1.7 and 1.1 too low. No slab in those tests had a U."}, "notes": ["The slab was started in the crystal's magnetic order, and no other was tried at the face.", "The band edges are the crystal's own, and leave out the face's states in the gap.", "The moments are sizes, for each element's outermost atoms, however deep those lie. Each is within a sphere whose radius is about 0.4 of its atom's shortest bond, so a change in that bond at the face changes the value by that alone.", "The cut breaks 6.7 Fe–O (2.01 Å) and 3.4 Te–O (1.93 Å) bonds per nm², for the two new faces together.", "With a U, the d or f electrons at a face may have several states, and no other was sought.", "The slab is bare and stoichiometric. A learned potential (PET-OMat) chose its cut and starting positions, from which r²SCAN+U relaxed it, with its middle held. A reconstruction may have been missed.", "The values leave out spin–orbit coupling.", "The remaining notes are on the crystal's structure and ground state.", "In our tests on oxides, the gap in r²SCAN with a U missed measured ones by 0.5 eV on average, and was about as often too wide as too narrow.", "r²SCAN+U can choose the wrong magnetic order, or give one to a crystal that really has none."], "caution": "Some of these results are doubtful; see the notes after them.", "values": {"surface_energy_J_per_m2": 1.16, "ionisation_energy_eV": 8.08, "electron_affinity_eV": 5.84, "gap_at_face_eV": 1.1, "filled_surface_states_above_valence_top_eV": 0.7, "empty_surface_states_below_conduction_bottom_eV": 0.45, "tensile_surface_stress_averaged_over_directions_N_per_m": 0.8, "outer_atoms_move_out_from_slab_middle_A": {"O": 0.03}, "moment_within_spheres_of_topmost_atoms_μB": {"Fe": 3.8}, "their_moment_within_spheres_in_the_crystal_μB": {"Fe": 4.02}}, "structure": {"cell": {"a": 4.618, "c": 9.126}, "sites": [["Fe", "4e", 0, 0, 0.3348], ["Te", "2a", 0, 0, 0], ["O", "4f", 0.2961, 0.2961, 0], ["O", "8j", 0.3077, 0.3077, 0.3396]], "relaxed_in": "r²SCAN+U (U = 2.5 eV on Fe)", "starting_structure": "a measured one from the Crystallography Open Database", "slab": {"atoms": 108, "thickness_A": 19.6, "surface_cell": {"a": 6.53, "b": 9.13, "gamma": 90.0}}}, "ground_state": {"method": "r²SCAN+U", "program": "dft", "energy_above_hull_meV_per_atom": 0, "magnetic_order": "antiferromagnetic"}, "notes_on_the_results": {"notes": ["A calculation of the band edges in HSE06 failed.", "The surface stress isn't converged with thickness: a thinner slab gives 1.3 N/m."]}, "run_times": {"this_property": ["The learned potential PET-OMat, first guess at the structure, which DFT may not use (18 atoms): 15 s on 4 vCPUs (AMD EPYC).", "The learned potential PET-OMat, screening and relaxations of candidate slabs, 4 runs: from 51 s (at most 96 atoms, 1 face) to 4.7 min (at most 96 atoms, 11 faces) on 16 vCPUs, summing to 9.1 min.", "r²SCAN+U relaxation in a fixed cell, 6 runs (spin-polarised, cell with vacuum): from 23 s (36 atoms, 16 k-points, 4 steps) to 2.7 min (90 atoms, 8 k-points, 5 steps) on 16 vCPUs (AMD EPYC), summing to 9.1 min.", "r²SCAN+U single point, 8 runs (spin-polarised, cell with vacuum): from 27 s (54 atoms, 6 k-points) to 2.6 min (108 atoms, 12 k-points) on 16 vCPUs (AMD EPYC), summing to 10 min.", "r²SCAN+U single point, 4 runs (spin-polarised): from 16 s (18 atoms, 75 k-points) to 29 s (18 atoms, 90 k-points) on 4 vCPUs (AMD EPYC), summing to 90 s.", "r²SCAN+U single point with band energies, 3 runs (spin-polarised, cell with vacuum): from 73 s (54 atoms, 25 k-points, bands at 24 k-points) to 5.7 min (90 atoms, 15 k-points, bands at 22 k-points) on 16 vCPUs (AMD EPYC), summing to 12 min.", "r²SCAN+U single point with band energies (18 atoms, 75 k-points, bands at 1 k-point, spin-polarised): 17 s on 4 vCPUs (AMD EPYC).", "HSE06 single point with band energies (18 atoms, 75 k-points, bands at 5 k-points, spin-polarised): 83 s on 16 vCPUs (AMD EPYC).", "HSE06 single point, unfinished (72 atoms, 4 k-points, spin-polarised, cell with vacuum): 5.0 h on 16 vCPUs (AMD EPYC).", "HSE06 single point, 2 runs (spin-polarised, cell with vacuum): 15 min (36 atoms, 9 k-points) and 40 min (54 atoms, 6 k-points) on 16 vCPUs (AMD EPYC).", "Together these used 106 vCPU-hours.", "These runs were for 3 cuts of its faces together."]}}